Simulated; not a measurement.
{"formula": "Al2SbAs", "space_group": "P-4m2", "property": "point defect", "of": {"defect": "Al vacancy"}, "method": {"name": "HSE06 supercell at one k-point, with the atoms relaxed from where r²SCAN+rVV10 left them after a search in PBEsol, and corrected for its size, with r²SCAN+rVV10's changes of energy in a larger supercell of 96 atoms", "program": "VASP 6.6.1, with our DFT code for the band gap and the permittivities, and pydefect 0.10.1 for the correction", "known_error": "This sort of defect wasn't checked systematically, but donors' levels deeper than 0.1 eV were 0.3 eV from measured ones on average, and anion vacancies' 0.5 eV; those tests had no larger supercell and no relaxation in the hybrid."}, "notes": ["Charges from +1 to −3 were calculated, in a supercell of 48 atoms whose images lie 11.1 Å apart. There, at one mean-value k-point, away from Γ, VASP relaxed 28 defect structures with PBEsol, and then, with r²SCAN+rVV10, the best at each charge that the defect held. A relaxation stops, often at its first step in the second functional, once it is predicted to gain under 4 meV more in the first or 8 meV in the second, and that gain is counted. One that runs out of steps may have up to 50 meV left. The size correction (after Kumagai and Oba) uses a static permittivity of 11.0 to 11.2 by axis.", "At a charge of −1 or above, the vacancy's holes can bond the anions around it in many ways. So further starting structures brought those anions together, or moved one towards the empty site. The most promising new structures, if any, were also relaxed in r²SCAN+rVV10, and count where it finds them clearly lower. A still lower one isn't ruled out.", "The remaining notes are on the crystal's structure and ground state.", "Without spin–orbit coupling, a narrow gap in r²SCAN+rVV10 of a compound of Sb, Te, Hg or Tl can be too wide as well as too narrow.", "With spin–orbit coupling a gap in r²SCAN+rVV10 is usually too narrow, so it needn't be nearer the real one than the gap without."], "caution": "Some of these results are doubtful; see the notes after them.", "structure": {"cell": {"a": 4.177, "c": 5.92}, "sites": [["Al", "2g", 0, 0.5, 0.2692], ["Sb", "1a", 0, 0, 0], ["As", "1c", 0.5, 0.5, 0.5]], "relaxed_in": "r²SCAN+rVV10", "starting_structure": "an ordered model of a disordered alloy, made by putting other elements into a structure from the Materials Project or the Crystallography Open Database and relaxing it with the learned potential PET-OMat"}, "values": {"host_band_gap_eV": 1.38, "stable_charges": [1, 0, -1, -2], "further_charges_may_be_stable": true, "transition_levels": [{"charges": "+1/0", "above_valence_band_eV": 0.35, "below_conduction_band_eV": 1.03}, {"charges": "0/-1", "above_valence_band_eV": 0.44, "below_conduction_band_eV": 0.94}, {"charges": "-1/-2", "above_valence_band_eV": 1.07, "below_conduction_band_eV": 0.31}], "capture_of_a_carrier": {"charge_before": 0, "captures": "electron", "zero_phonon_line_eV": 0.94, "relaxation_energy_eV": 0.41, "mean_phonon_energy_meV": 24, "huang_rhys_factor": 17.3, "classical_barrier_to_nonradiative_capture_eV": 0.17, "emission_peak_if_radiative_eV": 0.53, "emission_width_at_300_K_eV": 0.36}}, "ground_state": {"method": "r²SCAN+rVV10", "program": "our DFT code", "energy_above_hull_meV_per_atom": 37, "magnetic_order": "none"}, "notes_on_the_results": {"notes": ["VASP then relaxed the perfect cell and five of the defect's structures in HSE06, on the same lattice but without dispersion forces. The perfect cell's atoms moved by up to 0.01 Å, which gained 0.01 eV, and the defect's structures were given the same moves beforehand. The valence-band top is the perfect cell's highest level, moved by r²SCAN's step from its k-point to the true top. The gap of 1.38 eV is HSE06's by our DFT code on r²SCAN's structure, plus the 0.05 eV by which relaxing widened it at the cell's k-point. These values leave out spin–orbit coupling, which narrows the ground state's gap by 0.17 eV.", "A hybrid can put a charge's structures and spins in another order than r²SCAN+rVV10 does, and tends to favour bonds between anions. So any other one that r²SCAN+rVV10 had relaxed was to be repeated too, if by r²SCAN+rVV10's differences of energy it would come within 0.5 eV of being stable in HSE06, or within 0.8 eV where it has more such bonds than r²SCAN+rVV10's choice. That added one relaxation, at a charge of 0, but that changes none of the stable states. These states were compared only in the first supercell.", "With r²SCAN+rVV10, VASP also relaxed the states that are stable or nearly so in a larger supercell, of 96 atoms whose images lie 14.5 Å apart, and corrected them likewise. That changed their energies by +0.32 eV at +1, −0.03 eV at 0, −0.01 eV at −1, −0.01 eV at −2 and −0.13 eV at −3. HSE06 wasn't run in that cell, and its energies at those charges are given the same changes. A still larger cell might move a level by up to as much again, either way.", "As the Fermi level rises through the gap, the defect's charge goes from +1 to 0, then −1, then −2. (+1/0) lies 0.35 eV above the valence-band top and 1.03 eV below the conduction-band bottom. (0/−1) lies 0.44 eV above the valence-band top and 0.94 eV below the conduction-band bottom. (−1/−2) lies 1.07 eV above the valence-band top and 0.31 eV below the conduction-band bottom.", "Counting from the valence-band top, the study from r²SCAN+rVV10's energies, in HSE06's gap of 1.33 eV on r²SCAN's structure, has (+1/0) at 0.12 eV; (0/−1) at 0.36 eV; (−1/−2) at 0.98 eV.", "At a charge of −2, with one unpaired electron and 71% of the atoms' spin on two Sb, its 2 nearest As (at first 2.50 Å away) move about 0.1 Å inwards, and its 2 nearest Sb (at first 2.62 Å away) move about 0.3 Å inwards. At a charge of −1, its 2 nearest As (at first 2.50 Å away) move about 0.1 Å inwards, and its 2 nearest Sb (at first 2.62 Å away) move about 0.4 Å inwards, and two Sb have formed a bond of 3.17 Å. At a charge of 0, with one unpaired electron and 66% of the atoms' spin on one As, its 2 nearest As (at first 2.50 Å away) move by up to 0.3 Å outwards and 0.1 Å inwards, and its 2 nearest Sb (at first 2.62 Å away) move about 0.4 Å inwards, and two Sb have formed a bond of 3.17 Å. At a charge of +1, one Sb atom nearby moves 2.2 Å, into the empty site, and then has 2 As at 2.67 Å and 1 Sb at 2.82 Å.", "The defect's own relaxation in HSE06 gained 0.02 eV at +1, 0.03 eV at 0, 0.01 eV at −1, 0.02 eV at −2 and 0.01 eV at −3.", "At a charge of 0 the defect can capture an electron from the conduction-band bottom, which frees 0.94 eV. The atoms then move, by 4.1 amu^½ Å in mass-weighted distance, and give 0.41 eV to phonons, so the emission peaks at 0.53 eV. Of that relaxation, 0.03 eV is the correction for the cell's size, mostly for the ions' polarisation beyond it. The motion and its forces are only those within the cell. By the forces that set off that motion, the phonons' mean energy is 24 meV, and so the Huang–Rhys factor is 17. That makes the band 0.23 eV wide at half its height in the cold, and 0.36 eV at 300 K. The two states' parabolas cross 0.17 eV up, which is the classical barrier to capture without light. Any error in HSE06's gap passes into these energies. Stiff modes rule the phonons' mean energy, so the Huang–Rhys factor is a lower bound. In our one test, HSE06 put the emission of C in GaN 0.6 eV too low.", "No charge more positive than +1 was calculated, though one was stable low in the gap for most such vacancies that we took further, so a level may be missing. At a charge of +1 it has in effect become Sb on Al's site beside a vacancy of Sb. No barrier to that change was calculated, so a plain vacancy may persist, with other levels. Only the nearest neighbours are listed, so longer bonds may be left out.", "The charge 0 is stable by only 0.05 eV, which is within this method's error, so it may not be stable at all."]}, "run_times": {"this_property": ["Our DFT code, r²SCAN single point, 2 runs (4 atoms): 5 s (96 k-points) and 9 s (392 k-points) on 4 vCPUs (AMD EPYC).", "Our DFT code, r²SCAN single point with band energies, 3 runs (4 atoms): from 5 s (96 k-points, bands at 78 k-points) to 5 s (245 k-points, bands at 4 k-points) on 4 vCPUs (AMD EPYC), summing to 15 s.", "Our DFT code, HSE06 single point with band energies (4 atoms, 245 k-points, bands at 4 k-points): 29 s on 16 vCPUs (AMD EPYC).", "Our DFT code, r²SCAN DFPT Γ-point phonons, permittivity and Born charges with their ground state (4 atoms, 216 k-points, 1,000-point k-mesh for the density and further k-points of its own for the field's response): 54 s on 4 vCPUs (AMD EPYC).", "pydefect, finite-size charge corrections, 39 runs: 1 to 3 s each on 4 vCPUs, summing to 80 s.", "Its runs, timed or not, include those on the perfect crystal, and the semilocal search for the defect's structures."]}}